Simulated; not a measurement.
{"formula": "Bi(HSeO3)(SeO3)", "space_group": "Cmc2_1", "property": "Seebeck coefficient against doping and temperature", "of": {"carriers": "electrons"}, "method": {"name": "Boltzmann equation at a constant relaxation time, on r²SCAN's bands with spin–orbit coupling and without rVV10", "program": "The DFT code and BoltzTraP2 26.3.1", "known_error": "In our only tests with gaps over 1 eV in r²SCAN, on three oxides and TiCoSb, whose gaps reach 2.2 eV, it fell short of all 14 measured coefficients, typically by a third. Our checks add no k-points between the lines that a note describes, so a value can occasionally be off by several times what they show, above all where many bands cross near an edge, as in a supercell."}, "notes": ["Each mass is that of one parabolic band with as many electrons and the same conductivity or Seebeck coefficient.", "The values without an axis are for grains of all orientations side by side.", "While one sign of carrier conducts, the coefficient depends on how the relaxation time changes with energy, and not on its length. The second set of values has scattering in proportion to the density of states, which in doped crystals missed measurements by more, nearly always falling short, and sometimes had the wrong sign.", "The highest power factor is sought among the dopings of 10¹⁷ to 10²¹ per cm³ that give the coefficient the carriers' own sign, and leave the Fermi level within 0.5 eV of the gap.", "Doping only moves the Fermi level in the static crystal's bands, which is crude at 10²¹ per cm³. Phonon drag and polarons are left out, and whether the crystal can be so doped or so heated isn't calculated.", "The remaining notes are on the crystal's structure and ground state.", "Without spin–orbit coupling, a wide gap in r²SCAN+rVV10 of an oxide of Bi is typically within about 10% of the measured edge of absorption.", "With spin–orbit coupling a gap in r²SCAN+rVV10 is usually too narrow, so it needn't be nearer the real one than the gap without."], "caution": "The crystal's structure or ground state is in some doubt; see the notes after the results.", "structure": {"cell": {"a": 5.704, "b": 6.706, "c": 17.17}, "sites": [["Bi", "4a", 0, -0.0634, 0], ["H", "4a", 0, 0.2844, 0.2859], ["Se", "4a", 0, 0.3576, 0.1072], ["Se", "4a", 0, 0.5528, 0.3684], ["O", "4a", 0, 0.2602, 0.0119], ["O", "4a", 0, 0.4268, 0.2756], ["O", "8b", 0.2289, 0.4317, 0.4084], ["O", "8b", 0.2296, 0.4848, 0.5952]], "relaxed_in": "r²SCAN+rVV10", "starting_structure": "a calculated one from the Materials Cloud three-dimensional crystals database, as copied in the data set Massive Atomic Diversity"}, "values": {"net_doping_per_cm3": [1e+18, 1e+19, 1e+20, 1e+21], "seebeck_coefficient_microvolt_per_K": {"300 K": [-540, -344, -162, -45], "600 K": [-637, -439, -247, -87], "900 K": [-691, -492, -297, -119]}, "seebeck_coefficient_with_scattering_by_density_of_states_microvolt_per_K": {"300 K": [-485, -288, -109, -20], "600 K": [-576, -379, -188, -39], "900 K": [-631, -433, -238, -65]}, "seebeck_coefficient_by_axis_microvolt_per_K": {"a": {"300 K": [-545, -348, -167, -45], "600 K": [-642, -444, -252, -89], "900 K": [-694, -496, -301, -121]}, "b": {"300 K": [-540, -343, -164, -52], "600 K": [-644, -446, -254, -84], "900 K": [-691, -493, -297, -109]}, "c": {"300 K": [-525, null, null, null], "600 K": [null, null, null, null], "900 K": [null, null, null, null]}}, "conductivity_over_relaxation_time_1e18_per_ohm_m_s": {"300 K": [0.021, 0.2, 1.9, 13], "600 K": [0.016, 0.16, 1.5, 11], "900 K": [0.013, 0.13, 1.3, 9.8]}, "conductivity_over_relaxation_time_by_axis_1e18_per_ohm_m_s": {"a": {"300 K": [0.042, 0.41, 3.9, 28], "600 K": [0.034, 0.34, 3.3, 25], "900 K": [0.028, 0.28, 2.7, 22]}, "b": {"300 K": [0.0089, 0.088, 0.8, 6.5], "600 K": [0.0072, 0.072, 0.69, 5.6], "900 K": [0.0059, 0.059, 0.58, 4.6]}, "c": {"300 K": [0.011, null, null, null], "600 K": [null, null, null, null], "900 K": [null, null, null, null]}}, "fermi_level_above_the_conduction_band_bottom_eV": {"300 K": [-0.1, -0.04, 0.03, 0.19], "600 K": [-0.26, -0.14, -0.02, 0.17], "900 K": [-0.45, -0.27, -0.09, 0.14]}, "conductivity_mass_in_electron_masses": {"300 K": [1.4, 1.4, 1.5, 2.2], "600 K": [1.8, 1.8, 1.8, 2.5], "900 K": [2.2, 2.2, 2.2, 2.9]}, "seebeck_mass_in_electron_masses": {"300 K": [1.4, 1.4, 1.5, 1.5], "600 K": [1.5, 1.5, 1.5, 1.5], "900 K": [1.5, 1.5, 1.5, 1.5]}, "highest_power_factor_over_relaxation_time_1e10_W_per_m_K2_s": {"300 K": 4.9, "600 K": 11, "900 K": 16}, "doping_at_that_power_factor_per_cm3": {"300 K": 1e+20, "600 K": 3e+20, "900 K": 5e+20}, "seebeck_coefficient_at_that_power_factor_microvolt_per_K": {"300 K": -144, "600 K": -157, "900 K": -172}, "gap_of_these_bands_eV": 3.61}, "ground_state": {"method": "r²SCAN+rVV10", "program": "dft", "energy_above_hull_meV_per_atom": 49, "magnetic_order": "none"}, "notes_on_the_results": {"notes": ["The bands have a gap of 3.61 eV, against a gap of 4.14 eV without spin–orbit coupling.", "The sums count the calculated bands' states within 1.2 eV of the band edges, with BoltzTraP2's limit on the Fermi function's argument (fd._FD_XMAX) set to 60. For the second set, our script finds the mean squared velocity at each energy in bins of 0.005 meV, on up to eight randomly shifted k-meshes.", "BoltzTraP2 interpolated the bands from 459 k-points that symmetry leaves distinct, and misses further points near the edges by about 1 meV. The crystal's lattice planes lie up to 17.2 Å apart, so each k-point near a band edge was put on a line of 16 across the zone, at right angles to those planes. As a check, the sums were repeated with lines of half as many, and with a Fourier series that is smoother from one line to the next, each time with other random shifts. That changes the given tables of Seebeck coefficients and conductivities by 5% or less, with a coefficient's size taken as at least 86 μV/K and at most 500. Any that it changes by over 5%, or doesn't give, is null, as is an axis's coefficient wherever its conductivity is. So is any mass or power factor that rests on one, or itself changes by over 10%, or whose best doping isn't settled.", "The remaining notes are on the crystal's structure and ground state.", "The crystal's relaxation moved far from the starting structure.", "Another structure of this formula, in space group Cc, lies 22 meV per atom below the crystal."]}, "run_times": {"this_property": ["r²SCAN single point, 2 runs (20 atoms): 14 s (32 k-points) and 42 s (144 k-points) on 4 vCPUs (AMD EPYC).", "r²SCAN single point with band energies (20 atoms, 32 k-points, bands at 58 k-points): 14 s on 16 vCPUs (AMD EPYC).", "r²SCAN single point with band energies (20 atoms, 32 k-points, bands at 11 k-points): 19 s on 4 vCPUs (AMD EPYC).", "r²SCAN+SOC single point with band energies, 3 runs (20 atoms, 32 k-points): from 30 s (bands at 16 k-points) to 2.5 min (bands at 100 k-points) on 16 vCPUs (Intel Xeon), summing to 4.0 min.", "r²SCAN+SOC single point with band energies, 2 runs (20 atoms, 32 k-points, bands at 176 k-points): 4.8 min each on 16 vCPUs (Intel Xeon).", "BoltzTraP2, band interpolation and Boltzmann transport, 3 runs (20 atoms, 28 bands): from 31 s (252 irreducible k-points) to 69 s (459 irreducible k-points) on 4 vCPUs (AMD EPYC), summing to 2.6 min.", "Together these used 3.9 vCPU-hours."]}}